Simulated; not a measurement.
{"film": "Cu", "face": "Cu(111)", "precursor": "Cu(P(CH3)3)Cp", "co_reactants": ["N2H4"], "abbreviations": {"CpH": "cyclopentadiene, C5H6", "Cp": "cyclopentadienyl, C5H5"}, "about": "A calculated cycle of thermal atomic layer deposition (ALD), in growth on one face of the film itself, so it says nothing of nucleation on another material. Its values are calculated, and use a measurement only where they say so. The precursor and the process may never have been tried, and volatility wasn't calculated. * marks an adsorbed species, (g) a gas and (s) a solid. Formulas show which atoms are joined, and no multiple bonds.", "caveat": "In rev-vdW-DF2's tests of this slab with Cl, CO and an adatom, a finer k-mesh than the energies' moved an energy of adsorption by up to 0.02 eV (1.4%), a wider cell (where the site was the same) by 0.03 eV (2.2%), and more held layers by 0.04 eV (3.0%), where the percentages are of those energies' mean size.", "series": ["Thermal ALD on Cu(111) with N2H4, in which the metal's precursor changes", "Thermal ALD on Cu(111) from Cu(P(CH3)3)Cp, in which the co-reactant changes", "Thermal ALD from Cu(P(CH3)3)Cp and N2H4, in which the film or its face changes"], "conditions": "Cu(P(CH3)3)Cp at 10 Pa for 2 s, then N2H4 at 100 Pa for 10 s, each followed by 5 s in vacuum.", "method": {"slab": "The slab was cut from the crystal at rev-vdW-DF2's lattice (a = 3.608 Å), and is 6.2 Å thick, with its lowest 50% of atoms held.", "dft": "Plane-wave PAW DFT in our DFT code. Each adsorbed fragment and each step was calculated alone on a slab about 11 to 14 Å wide. Learned potentials proposed poses and paths, and rev-vdW-DF2 gave the structures and the adsorbates' harmonic vibrations. r²SCAN+rVV10, optB88-vdW and RPBE are single points on those. optB88-vdW is close kin to rev-vdW-DF2, so their agreement shows little. RPBE has no dispersion, and can leave a molecule unbound on those structures, which acts as a false barrier to its landing, so its kinetics means little for bulky precursors.", "network": "The steps were listed by rule: the loss of each ligand, the scissions of small fragments, chosen transfers of H and of ligands, and the ways to volatile products. A step outside that list may be faster. A metal complex or silane that any of our cycles doses is taken only in the pose in which it lands, even where a step makes it on the face. Some have a form that is lower by 0.2 to about 2 eV, so such a step can be far too slow. A larger ligand breaks down only by the one or two routes that a rough search with the learned potential PET-MAD found easiest, and takes H in one order. That choice matters: for one Ru precursor, adding other cycles' carbon fragments cut the growth 7 to 600 times, and the precursor's own deposition thousands of times.", "rates": "Harmonic transition-state theory, on the adsorbates' own modes less a saddle's lowest, with those under 50 cm⁻¹ raised to that, and ideal gases with their full entropy. There's no tunnelling, and equivalent paths count once. Diffusion and a molecule's landing in its adsorbed state are assumed to have no barrier. An atom joins or leaves a solid, with no barrier, as a bare adatom. On a flat face a lone one usually lies well above the solid, so the last ligand may leave more easily at a real step or island. A metal atom can also do so with one of the face's O, as at a kink, and in a further run with one halogen. Either can give etching, which may or may not be real. Where DFT's layers of a compound film's own elements, or of Al or Zn, gather into islands, atoms also pass straight between those and the solids, which can speed etching as well as growth, though a step's values are a lone adatom's. Other atoms first have to leave theirs.", "simulation": "Our own mean-field rate equations, with 15 sites a nm² and nothing fitted to measurements, ran from the clean face for up to 100 cycles. Residues can go on building up for thousands, so even a growth that isn't marked as still changing may later fall, or stop. By-products never return, one with a metal, Si or B but no C or H leaves no faster than its vapour pressure in that functional allows (where it isn't also a reactant, and the calculated solids and 100 Pa of O2 can make it up; RPBE's is often many powers of ten above the others', and can give false etching), and the face keeps its structure. In a cycle, residues stay on top and block the face, and a solid that their chemical potentials favour is only noted. The precursor was also run by itself, on the steps that all its cycles on this face share, and once more with its metal's carbides, nitrides, oxides and phosphides free to grow and one atomic layer of the film within reach. Any carbon of its own can also become graphite, with no barrier, in a third such run, and in no other. In those three its own O, and its N except on a nitride, are crowded as its other fragments are. No other solid has a surface of its own, so the model can miss the growth of an oxide that ends a real window. The cycles ended sooner only where they repeated exactly, or were very slow to integrate. Any others are marked as still changing if their deposit varied by over 5% plus 0.005 atoms a nm² in the last 30, unless they swing. A swing's mean can depend on the time steps. Bare foreign adatoms that are under 1e-20 a site name no solid, unless the face also holds islands of them, or bare carbon chains.", "crowding": "A fragment's binding weakens as in DFT's layers of it, or of one with the same two or more atoms other than H, and steeply beyond the densest, which a small cell can make too sharp for a large ligand. Any other, and NH3, is raised by the layer's spreading pressure times its van der Waals footprint, and if it's volatile by at most its binding. Any attraction in DFT's layers is left out, unless single atoms gather into islands. A gas with a calculated vapour pressure counts as volatile above 1e-4 Pa, a sharp switch that can itself start or stop the growth. Only this cycle's own layers lend their curves, so another cycle on this face may crowd the same fragment differently. A molecule that may lie on top of the layer takes almost no room, so one that evaporates slowly can pile up past a layer. A metal complex's saddle is raised as its reactants are, and any other by the mean of its two sides. There are no hydrogen bonds between unlike species, so NH3 and H2O are hindered too much. In 5678 of our rev-vdW-DF2 calculations of a fragment or a saddle in a layer of another, made after this rule was chosen, the mean rise was 0.52 eV, and 0.80 eV by this rule, whose mean error was 0.50 eV (77% of the rises' mean size). 40% of those layers were of O, CO, Cl or F, and 75% on pure metals. A full layer can jam, since a step's products need their whole size in it, which can give a false lack of growth. Growth can be very sensitive to those sizes: making one residue 7% smaller cut one cycle's a hundredfold, and giving fragments that differ only in H their own sizes, in place of one, moved some onsets by over 200 K, in several functionals alike. The model also assumes that H crowds only H, that bare metal atoms crowd only each other, that a co-reactant's own O, N, halogen, Si, B, Al or Zn species crowd only each other (but for O beside a halide or oxide precursor), and that all the rest crowd each other. In DFT's layers those groups do crowd each other. The assumption stands in for a real layer's defects and for reactions on top of it, so the groups' amounts can add up to more than a real face holds. One further run has a single group. Where a layer was calculated in two cells, and its lone fragment binds more strongly in the wider one than in the narrower, that gain is left out, as is any smaller repulsion."}, "checks_against_measurements": ["This model missed our pass mark against published processes (70% of each outcome right, and temperatures within 50 K, better than guessing their median and 75% in order). So did an earlier version, whose cases guided its changes. It ran at its own doses, on flat faces, and is fitted to no case, but wasn't built blind to any. Growth counted, self-limited or not, at any temperature that the paper tried, unless one foreign solid stayed favoured. The figures are rev-vdW-DF2's. Its new cases are too few for a pass. Of 6 processes that grew the metal, it grew it in 3, but all of those are just old cases with one more dose. In 6 that grew an oxide or a nitride, it grew no metal, but nothing else either. For 7 precursors, its temperatures of decomposition were a mean 219 K from the published ones (42% of the absolute temperature; +162 K with its sign), or 120 K (23%; +40 K) if their carbon can become graphite, against 85 K for guessing their median. Many of the published ones are only upper bounds, and one is disputed. On the old cases, which are no test of the changes, it grew the metal in 19 of the 24 that did (RPBE in 4, and rev-vdW-DF2 in 2 if every adsorbate crowds every other), and wrongly in 3 of the 11 that didn't. It was off by 78 K (16%; +58 K) in 18 lowest reported temperatures of growth, against 47 K for guessing, and by 267 K (50%; +255 K) in 8 of decomposition, or 126 K (24%; +37 K) with graphite, against 86 K. Temperatures outside 50 to 650 °C count as those ends, and without graphite 9 of the 15 precursors didn't decompose below 650 °C. Most of the processes that grew the metal burn the ligands of Ru, Rh or Ir, and none confirms the model's growth from a chloride, or of a silicide or an aluminide.", "The model also missed our pass mark on published processes for Co, Cu, Ni, Pt, W and four nitrides, with no silicide or aluminide among them. They were listed beforehand, but the model was then changed after runs on closely related cycles, and a few weren't calculated. In rev-vdW-DF2 it grew the metal in 13 of 15 that did (7 if every adsorbate crowds every other, and 4 in RPBE), though two of those were only a Cu precursor's own decomposition. The count stayed at 13 until more of nitrogen's steps were added, which made it 14, but that came after these results had been seen, so the gain is no test. It grew the metal in just 2 of 12 more that had been set aside as poorer tests. It grew a conducting nitride in 2 of 10 that did, and only from 450 °C. Of 28 that gave an oxide, another nitride or nothing, it wrongly grew the conductor in 11 (4 with that crowding), and nothing in 14. With O₂ or O₃ as the only co-reactant, all 12 processes of Co, Cu, Ni and W really gave oxides, but it gave the metal in 7. It was off by a mean 122 K (23% of the absolute temperature; +89 K with its sign) in 11 lowest reported temperatures of growth, most of all on the nitrides, against 79 K for guessing their median. In 11 temperatures of decomposition, many only bounds and none on Cu or Ni, it was off by 264 K (51%; +264 K), or 135 K (26%; +84 K) with graphite, against 66 K. Those figures count as 650 °C the 2 that didn't grow below that, and the 7 that didn't decompose (1 with graphite).", "Against the tabulated enthalpies of 26 whole reactions of 12 precursors (halides, carbonyls and RuO₄), for each molecule of precursor, the mean absolute error was 1.57 eV (47% of the mean size) in rev-vdW-DF2, 1.59 (47%) in r²SCAN+rVV10, 1.94 (57%) in optB88-vdW and 1.76 (52%) in RPBE. Every one was too far uphill in every method, so the methods' spread doesn't show this error. VASP repeated three of them in all but RPBE, and was a further 0.05 to 0.36 eV uphill (2% to 13% of the error). In rev-vdW-DF2, 93 differences between them of over 0.3 eV (5.1 on average) were 15% off, and 95% had the right sign. So rev-vdW-DF2 missed our pass mark (0.5 eV and 15%). For 3 that burn two precursors' ligands, the mean absolute error was 5.53 eV (8.9% of the mean size) in rev-vdW-DF2, 4.46 (7.1%) in r²SCAN+rVV10, 5.67 (9.1%) in optB88-vdW and 4.88 (7.8%) in RPBE. So rev-vdW-DF2 missed our pass mark (the same).", "Against 15 barriers of small molecules on Ru, Rh, Ir and NiAl, derived from measurements (three are those of functionals that match molecular beams, one of them RPBE), the mean absolute error was 0.41 eV (46% of the mean size) in rev-vdW-DF2, 0.50 (55%) in r²SCAN+rVV10, 0.35 (39%) in optB88-vdW and 0.16 (18%) in RPBE. On average rev-vdW-DF2 put the 7 from the gas 0.56 eV (77%) too low, the 5 splittings on the surface 0.29 eV (31%) too low and the 3 recombinations 0.28 eV (22%) too high. In rev-vdW-DF2, 29 differences between them of over 0.2 eV (0.87 on average) were 58% off, and 86% had the right sign. So rev-vdW-DF2 missed our pass mark (0.2 eV and 25%, with differences under 50% off and 85% right in sign). RPBE met it. Trends between faces are barely tested. No measured case had a halogen, a precursor or a large ligand, or was on Mo or a silicide.", "Against 9 binding energies of H, O and small molecules on Ru, Rh and Ir, derived from measurements, the mean absolute error was 0.33 eV (29% of the mean size) in rev-vdW-DF2, 0.49 (43%) in r²SCAN+rVV10, 0.33 (29%) in optB88-vdW and 0.29 (25%) in RPBE. In rev-vdW-DF2, all of them were too strong. RPBE's error is mostly that of NH₃ and two alkanes, which it binds too weakly or not at all. In rev-vdW-DF2, 7 differences between them of over 0.2 eV (0.61 on average) were 25% off, and 100% had the right sign. So rev-vdW-DF2 missed our pass mark (0.2 eV and 25%, with differences under 50% off and 85% right in sign). Trends between faces are barely tested. No measured case had a halogen, a precursor or a large ligand, or was on Mo or a compound."], "this_network": {"fragments": 61, "steps": {"with a saddle": 81, "with no saddle on their lowest proposed path": 1, "with an estimated top": 3}, "layers": 15}, "how_steps_are_given": "Each functional's list is the reaction energy and the barrier (electronic, in eV), and log10 of the rate constant per second at 200, 300 and 400 °C. All are for the bare face, and count from reactants that lie apart, so crowding changes them. A rate is the constant times each reactant's coverage, and a landing's is for one site at its dose's pressure. The bonds and the prefactor are rev-vdW-DF2's, and the prefactor goes with the electronic barrier at 300 °C. The lists of fastest steps rank only scissions, chosen transfers and desorption, and not additions or most other reverse steps, which may be faster.", "cycle": {"simulation": "rev-vdW-DF2's at 325 °C", "outcome": "self-limited growth", "its last cycle's balance for each Cu atom, to two figures, without traces but with side reactions, which an endless supply of gas can make huge": "Cu(P(CH3)3)Cp(g) + 84 N2H4(g) → Cu(s) + CpH(g) + P(CH3)3(g) + 8.5 NHNH(g) + 22 N2(g) + 110 NH3(g)", "route": "One closed route along that cycle's net flows, for one unit of Cu. Others run beside it, so its net reaction needn't be the balance.", "net": {"reaction": "Cu(P(CH3)3)Cp(g) + 5/2 N2H4(g) → Cu(s) + CpH(g) + P(CH3)3(g) + N2(g) + 3 NH3(g)", "agreement": "The functionals agree on the sign at 300 °C, where they differ by up to 0.37 eV, or 6% of its mean size.", "by_other_methods": {"about": "Enthalpy at 298 K, partly from measurement. The gases and the solid's free atoms are in each method, in Gaussians, with rev-vdW-DF2's vibrations. The atoms condense by their elements' measured enthalpies of sublimation (CRC Handbook, 2000), and a compound forms from its elements in rev-vdW-DF2. It has no spin–orbit coupling, whose lowering of a heavy atom would put deposition further downhill. No rate or simulation uses it. Against the tabulated enthalpies of 12 reductions of gaseous halides and oxides by H₂, the mean absolute error was 0.46 eV (20% of the mean size) in ωB97M-V, 0.55 (23%) in ωB97M(2) and 0.35 (15%) in CCSD(T). So ωB97M-V missed our pass mark (0.5 eV and 15%). On the 26 reactions by which the slabs' methods were checked, the mean absolute error was 0.72 eV (21% of the mean size) in ωB97M-V, 0.85 (25%) in ωB97M(2) and 0.32 (9.4%) in CCSD(T). On the 3 that burn ligands, the mean absolute error was 1.68 eV (2.7% of the mean size) in ωB97M-V, 1.68 (2.7%) in ωB97M(2) and 0.32 (2.1%) in CCSD(T) (on the 1 that gave a value). No scored case had Rh or Ir.", "enthalpy_at_25_°C_eV": {"CCSD(T)": -3.68, "ωB97M-V": -3.9, "ωB97M(2)": -3.59}}}, "doses": [{"dose": "Cu(P(CH3)3)Cp", "sum": "Cu(P(CH3)3)Cp(g) → Cu(s) + P(CH3)3(g) + (Cp)*", "steps": [{"step": "Cu(P(CH3)3)Cp(g) → Cu(P(CH3)3)(Cp)*", "rev-vdW-DF2": [-1.71, 0.0, 3.8, 3.7, 3.7], "r²SCAN+rVV10": [-2.17, 0.0, 3.8, 3.7, 3.7], "optB88-vdW": [-1.86, 0.0, 3.8, 3.7, 3.7], "RPBE": [0.12, 0.12, -2.1, -1.7, -1.4]}, {"step": "Cu(P(CH3)3)(Cp)* → Cu(P(CH3)3)* + (Cp)*", "note": "Its lowest proposed path had no saddle. Any further barrier is the height of a pose on that path over the lowest one.", "rev-vdW-DF2": [-0.26, 0.03, 11.6, 11.7, 11.7], "r²SCAN+rVV10": [-0.29, 0.0, 12.2, 12.2, 12.1], "optB88-vdW": [-0.21, 0.09, 11.0, 11.2, 11.3], "RPBE": [-0.36, 0.08, 11.2, 11.3, 11.4], "log10_prefactor": 12.0}, {"step": "Cu(P(CH3)3)* → Cu* + P(CH3)3*", "rev-vdW-DF2": [0.17, 0.7, 5.1, 6.4, 7.3], "r²SCAN+rVV10": [0.14, 0.63, 5.8, 6.9, 7.7], "optB88-vdW": [0.17, 0.71, 5.0, 6.3, 7.2], "RPBE": [0.54, 1.05, 1.4, 3.3, 4.6], "bonds_at_the_saddle": "Cu–P 2.43 Å", "log10_prefactor": 12.5}, {"step": "P(CH3)3* → P(CH3)3(g)", "rev-vdW-DF2": [1.46, 1.46, 1.7, 4.2, 6.0], "r²SCAN+rVV10": [1.77, 1.77, -1.5, 1.5, 3.7], "optB88-vdW": [1.51, 1.51, 1.2, 3.8, 5.6], "RPBE": [0.48, 0.48, 12.2, 12.8, 13.1], "log10_prefactor": 17.1}, {"step": "Cu* → Cu(s)"}]}, {"dose": "N2H4", "sum": "(Cp)* + 5/2 N2H4(g) → CpH(g) + N2(g) + 3 NH3(g)", "steps": [{"step": "N2H4(g) → N2H4*", "times": "5/2", "rev-vdW-DF2": [-0.8, 0.0, 5.2, 5.1, 5.1], "r²SCAN+rVV10": [-0.99, 0.0, 5.2, 5.1, 5.1], "optB88-vdW": [-0.83, 0.0, 5.2, 5.1, 5.1], "RPBE": [-0.2, 0.0, 3.8, 3.7, 3.6]}, {"step": "N2H4* → 2 NH2*", "times": "5/2", "rev-vdW-DF2": [-0.95, 0.82, 5.5, 6.9, 7.8], "r²SCAN+rVV10": [-1.27, 0.75, 6.3, 7.5, 8.3], "optB88-vdW": [-0.95, 0.78, 6.0, 7.2, 8.1], "RPBE": [-0.66, 0.98, 3.9, 5.5, 6.6], "bonds_at_the_saddle": "N–N 2.13 Å", "log10_prefactor": 14.1}, {"step": "2 NH2* → NH3* + NH*", "times": "2", "rev-vdW-DF2": [-0.13, 0.62, 7.8, 8.7, 9.4], "r²SCAN+rVV10": [-0.07, 0.71, 6.9, 8.0, 8.7], "optB88-vdW": [-0.12, 0.64, 7.6, 8.5, 9.2], "RPBE": [-0.19, 0.61, 7.9, 8.8, 9.5], "bonds_at_the_saddle": "N–H 1.21 Å, N–H 1.40 Å", "log10_prefactor": 14.2}, {"step": "NH2* + NH* → NH3* + N*", "rev-vdW-DF2": [0.7, 1.13, 2.4, 4.3, 5.6], "r²SCAN+rVV10": [0.82, 1.29, 0.7, 2.9, 4.4], "optB88-vdW": [0.7, 1.14, 2.2, 4.2, 5.5], "RPBE": [0.56, 1.05, 3.2, 4.9, 6.2], "bonds_at_the_saddle": "N–H 1.20 Å, N–H 1.45 Å", "log10_prefactor": 14.2}, {"step": "NH3* → NH3(g)", "times": "3", "rev-vdW-DF2": [0.68, 0.68, 8.7, 9.7, 10.4], "r²SCAN+rVV10": [0.82, 0.82, 7.1, 8.4, 9.3], "optB88-vdW": [0.68, 0.68, 8.6, 9.6, 10.3], "RPBE": [0.22, 0.22, 13.0, 13.1, 13.1], "log10_prefactor": 15.6}, {"step": "NH* + N* → NHN*", "rev-vdW-DF2": [0.05, 1.27, -0.1, 2.2, 3.9], "r²SCAN+rVV10": [0.38, 1.43, -1.8, 0.9, 2.7], "optB88-vdW": [0.03, 1.27, -0.1, 2.3, 3.9], "RPBE": [-0.3, 1.25, 0.1, 2.4, 4.0], "bonds_at_the_saddle": "N–N 1.91 Å", "log10_prefactor": 13.4}, {"step": "NHN* → N2* + H*", "rev-vdW-DF2": [-1.45, 0.45, 9.3, 10.1, 10.6], "r²SCAN+rVV10": [-1.49, 0.45, 9.3, 10.1, 10.6], "optB88-vdW": [-1.5, 0.43, 9.4, 10.2, 10.7], "RPBE": [-1.84, 0.35, 10.3, 10.9, 11.4], "bonds_at_the_saddle": "N–H 1.06 Å", "log10_prefactor": 14.0}, {"step": "(Cp)* + H* → CpH*", "rev-vdW-DF2": [0.39, 1.02, 2.5, 4.4, 5.7], "r²SCAN+rVV10": [0.57, 1.14, 1.2, 3.3, 4.8], "optB88-vdW": [0.33, 1.05, 2.2, 4.1, 5.5], "RPBE": [0.25, 1.02, 2.5, 4.4, 5.7], "bonds_at_the_saddle": "C–H 1.50 Å", "log10_prefactor": 13.3}, {"step": "CpH* → CpH(g)", "rev-vdW-DF2": [0.61, 0.61, 10.7, 11.7, 12.4], "r²SCAN+rVV10": [0.98, 0.98, 6.8, 8.4, 9.6], "optB88-vdW": [0.6, 0.6, 10.9, 11.8, 12.5], "RPBE": [-0.63, 0.0, 13.0, 13.1, 13.1], "log10_prefactor": 17.1}, {"step": "N2* → N2(g)", "rev-vdW-DF2": [0.07, 0.07, 12.5, 12.5, 12.5], "r²SCAN+rVV10": [0.1, 0.1, 12.2, 12.2, 12.2], "optB88-vdW": [0.1, 0.1, 12.2, 12.2, 12.2], "RPBE": [-0.06, 0.0, 13.0, 13.1, 13.1], "log10_prefactor": 13.1}]}]}, "competing_reactions": {"fastest_steps_of_each_reactant_and_ligand": {"Cu(P(CH3)3)(Cp)*": [{"step": "Cu(P(CH3)3)(Cp)* → Cu(P(CH3)3)* + (Cp)*", "values": "as above"}, {"step": "Cu(P(CH3)3)(Cp)* → Cu(Cp)* + P(CH3)3*", "rev-vdW-DF2": [-0.28, 0.41, 7.3, 8.1, 8.7], "r²SCAN+rVV10": [-0.3, 0.43, 7.0, 7.9, 8.4], "optB88-vdW": [-0.25, 0.4, 7.4, 8.2, 8.7], "RPBE": [-0.58, 0.52, 6.2, 7.1, 7.8], "bonds_at_the_saddle": "Cu–P 2.50 Å", "log10_prefactor": 11.7}, {"step": "Cu(P(CH3)3)(Cp)* + H* → Cu(P(CH3)3)* + CpH*", "note": "Its top isn't a converged saddle, but is held where a learned potential's was.", "rev-vdW-DF2": [0.13, 0.69, 6.2, 7.5, 8.4], "r²SCAN+rVV10": [0.29, 0.81, 4.9, 6.4, 7.5], "optB88-vdW": [0.13, 0.73, 5.8, 7.2, 8.1], "RPBE": [-0.1, 0.68, 6.4, 7.6, 8.5], "log10_prefactor": 13.6}, {"step": "Cu(P(CH3)3)(Cp)* → Cu(P(CH3)3)Cp(g)", "rev-vdW-DF2": [1.71, 1.71, -0.7, 2.4, 4.6], "r²SCAN+rVV10": [2.17, 2.17, -5.5, -1.6, 1.2], "optB88-vdW": [1.86, 1.86, -2.2, 1.1, 3.5], "RPBE": [-0.12, 0.0, 13.0, 13.1, 13.1], "log10_prefactor": 17.5}], "N2H4*": [{"step": "N2H4* → N2H4(g)", "rev-vdW-DF2": [0.8, 0.8, 8.0, 9.2, 10.1], "r²SCAN+rVV10": [0.99, 0.99, 6.0, 7.6, 8.7], "optB88-vdW": [0.83, 0.83, 7.7, 9.0, 9.9], "RPBE": [0.2, 0.2, 13.0, 13.1, 13.1], "log10_prefactor": 16.3}, {"step": "N2H4* → 2 NH2*", "values": "as above"}, {"step": "N2H4* → NH2NH* + H*", "rev-vdW-DF2": [0.06, 1.27, 0.7, 2.7, 4.1], "r²SCAN+rVV10": [-0.19, 1.21, 1.3, 3.2, 4.5], "optB88-vdW": [0.12, 1.34, 0.0, 2.1, 3.6], "RPBE": [0.42, 1.52, -2.0, 0.4, 2.2], "bonds_at_the_saddle": "N–H 1.67 Å", "log10_prefactor": 13.8}], "P(CH3)3*": [{"step": "P(CH3)3* → P(CH3)3(g)", "values": "as above"}, {"step": "P(CH3)3* → P(CH3)2* + CH3*", "rev-vdW-DF2": [0.85, 1.66, -4.4, -1.4, 0.7], "r²SCAN+rVV10": [0.63, 1.66, -4.4, -1.4, 0.8], "optB88-vdW": [0.95, 1.71, -4.9, -1.8, 0.4], "RPBE": [1.01, 1.84, -6.2, -2.9, -0.5], "bonds_at_the_saddle": "C–P 2.58 Å", "log10_prefactor": 13.3}], "(Cp)*": [{"step": "(Cp)* → cyclo[CCHCHCHCH]* + H*", "rev-vdW-DF2": [1.16, 1.86, -5.2, -2.1, 0.2], "r²SCAN+rVV10": [1.08, 1.89, -5.5, -2.3, 0.0], "optB88-vdW": [1.2, 1.93, -5.9, -2.6, -0.3], "RPBE": [1.2, 1.89, -5.5, -2.3, 0.0], "bonds_at_the_saddle": "C–H 1.81 Å", "log10_prefactor": 14.3}, {"step": "(Cp)* → CHCHCHCHCH*", "rev-vdW-DF2": [1.5, 1.93, -7.5, -4.0, -1.6], "r²SCAN+rVV10": [1.31, 1.86, -6.7, -3.4, -1.1], "optB88-vdW": [1.56, 2.01, -8.3, -4.7, -2.2], "RPBE": [1.61, 2.07, -9.0, -5.3, -2.7], "bonds_at_the_saddle": "C–C 2.40 Å", "log10_prefactor": 12.9}]}, "the_precursor_alone": {"about": "One dose and purge of the precursor on the clean face at 400 °C, in rev-vdW-DF2's simulation.", "gases_given_off_less_taken_up_per_nm2": {"Cu(P(CH3)3)Cp(g)": -4.4, "P(CH3)3(g)": 4.4, "CpH(g)": 1.5, "C2H2(g)": 0.018}, "left_on_each_nm2": {"(Cp)*": 1.7, "cyclo[CCHCHCHCH]*": 0.53, "Cu(cyclo[CCHCHCHCH])*": 0.43, "CHCCHCHC*": 0.19, "C2*": 0.088}, "one_of_its_routes": "Cu(P(CH3)3)Cp(g) → Cu(s) + P(CH3)3(g) + (Cp)*", "steps": [{"step": "Cu(P(CH3)3)Cp(g) → Cu(P(CH3)3)(Cp)*", "values": "as above"}, {"step": "Cu(P(CH3)3)(Cp)* → Cu(P(CH3)3)* + (Cp)*", "values": "as above"}, {"step": "Cu(P(CH3)3)* → Cu* + P(CH3)3*", "values": "as above"}, {"step": "P(CH3)3* → P(CH3)3(g)", "values": "as above"}, {"step": "Cu* → Cu(s)", "values": "as above"}]}, "by_thermodynamics": {"about": "Each reactant's most favourable overall reaction by itself or with the film, whatever its rate, among the calculated solids and this network's gases, by rev-vdW-DF2's free energy at 300 °C.", "Cu(P(CH3)3)Cp": {"reaction": "2 Cu(s) + Cu(P(CH3)3)Cp(g) → Cu3P(s) + 9/2 C(s) + 7/2 CH4(g)", "agreement": "The functionals agree on the sign at 300 °C, where they differ by up to 0.92 eV, or 18% of its mean size."}, "N2H4": {"reaction": "N2H4(g) → 2 H2(g) + N2(g)", "agreement": "The functionals agree on the sign at 300 °C, where they differ by up to 0.34 eV, or 16% of its mean size."}}, "decomposition_in_the_gas": {"method": "Single points in Gaussian bases in our DFT code, on PBE0-D3(BJ) structures, for the single steps that a search with the learned potential OrbMol-v2 found likeliest. Saddles have transition-state theory's rates, and bonds that break without one a ceiling, from rejoining at every collision. The rates are for 10 Pa of the vapour in 100 Pa of N2, and are forward ones alone, so less is lost where the products rejoin. Surfaces, chains and routes of several steps aren't counted, and can be far faster. Against 5 measured rates of silanes' and aluminium alkyls' eliminations at high pressure, the rates were off by a mean factor of 18.1 in ωB97M-V, 19.8 in PBE0-D3(BJ) and 86.0 in r²SCAN-D4. As free-energy barriers, in ωB97M-V, 8 differences between them of over 0.2 eV (0.68 on average) were 29% off, and 100% had the right sign. So ωB97M-V missed our pass mark (tenfold, with differences under 50% off and 85% right in sign). No transition metal's rate was checked, nor the slowing at low pressure. These rates aren't in the simulation.", "Cu(P(CH3)3)Cp": {"fastest_at_400_°C": "Cu(P(CH3)3)Cp → CuCp + P(CH3)3", "doubts": ["Some of these results are doubtful; see the notes after them."], "log10 of a ceiling on the calculated channels' forward rate per second at 200, 300 and 400 °C": {"ωB97M-V": [-5.2, -1.2, 1.6], "PBE0-D3(BJ)": [-7.0, -2.7, 0.3], "r²SCAN-D4": [-10.7, -5.7, -2.3], "ωB97M(2)": [-9.4, -4.7, -1.4], "CCSD(T)": [-8.1, -3.6, -0.4]}, "notes_on_the_results": {"doubts": ["ωB97M-V's energy of Cu(P(CH3)3)Cp → CuCp + P(CH3)3 is 26 kJ/mol below CCSD(T)'s 240 (both electronic), so the main value is unsure."]}}, "N2H4": {"fastest_at_400_°C": "N2H4 → 2 NH2", "doubts": ["The total lacks N2H4 → NHNH + H2, which has no rate but may be faster."], "log10 of a ceiling on the calculated channels' forward rate per second at 200, 300 and 400 °C": {"ωB97M-V": [-16.7, -11.6, -8.0], "PBE0-D3(BJ)": [-16.1, -11.1, -7.6], "r²SCAN-D4": [-13.5, -9.0, -5.9], "ωB97M(2)": [-16.8, -11.7, -8.1], "CCSD(T)": [-15.6, -10.7, -7.3]}}}}, "simulated_growth": {"about": "Simulated every 25 °C. Growth is the metal's atoms a nm² in the last cycle, and counts from 0.15. It's unlimited, as in chemical vapour deposition, if it's over 30 or if a dose of the precursor by itself still deposits over a quarter as much after 200 to 1,900 s of it, on the shared steps, which lack any traps or routes that this cycle's add. That deposit may then still be changing, by tenfold or more. What one reactant deposits otherwise is named at about that share, and etching is a net loss of the metal. Such rates assume an endless supply of gas. Self-limited growth needn't be saturated, since the cycle may clear the residues that stop a reactant by itself. A window is where growth is self-limited, the metal's share of the deposit is within 9 at.% of the film's, the precursor doesn't go on depositing with its residues, and no foreign solid is named. One is named only if it's favoured at the end of every dose (in unlimited growth, of the precursor's), among the elements and the incomplete set of compounds, nearly all binary, that were calculated. The face also has to hold over one atom a nm² of each of its foreign elements, even if only in whole ligands, so a solid may be favoured within a window too. Of several, the one that gains most for each of its atoms is named, though another may be more stable. All four functionals put every checked deposition from a halide, a carbonyl or RuO4 too far uphill, by about half of its enthalpy's mean size, so a lack of growth, or etching, may be false even where they agree.", "doubt": "As the precursor lands, a ligand already lets go of much of its hold on the metal, so its binding includes that, and its first barriers aren't those of the whole molecule. Whether a search finds such a form is partly chance, and can make similar precursors' binding differ by over 2 eV. The precursor's carbon has no sink in the model's main runs, so any that stays shuts the face, and limits the growth by assumption. A lack of deposition by the precursor alone, or a window's upper end, is therefore no sign that it's stable. In the other limit, if its carbon can also become graphite with no barrier, which may be too easy, the precursor alone first goes on depositing at 400 °C in rev-vdW-DF2. Only bare C atoms and chains become graphite, so any other fragments can jam the face, and delay that by over 100 K. Near or below the simulated amounts of NH* and N*, DFT's layers rebuild the face or react, so their saturation is unsure, and a real face may go on reacting.", "rev-vdW-DF2": {"outcomes": {"50 to 175 °C": "no growth of Cu, with solid Cu3N (which is unstable to its elements at 300 °C, and so stands for an impure film) favoured", "200 °C": "self-limited growth, with solid Cu3N (which is unstable to its elements at 300 °C, and so stands for an impure film) favoured", "225 to 650 °C": "self-limited growth"}, "°C": [100, 150, 200, 250, 300, 350, 400], "Cu in a cycle": [0, 0.041, 0.3, 0.72, 2.6, 3.6, 4.4], "Cu from the precursor alone, with no sink for its carbon": [0, 0, 0, 0, 0.016, 0.029, 0.028], "Cu from the precursor alone, if its residues can form solids, and its carbon graphite, with no barrier": [0, 0, 0, 0, 0.016, 0.028, 0.22], "C left in broken ligands by its first dose": [0, 0, 0, 0.043, 0.81, 3.0, 6.0], "at_175_°C_where_the_cycles_give_no_growth": {"left_on_each_nm2": {"(Cp)*": 3.0, "N*": 2.9, "NH*": 2.7}, "most_limiting_step": "None was confirmed. Making NH* + N* → NHN* ten times faster both ways raises the growth a few cycles later from 0.14 to 0.21, the most of 14 tried that pile up no residue, but that gain fades. Over the last 20 of 200 more cycles the mean growth is 0.19 with that haste, and 0.14 without. No other step was followed so long."}}, "r²SCAN+rVV10": {"outcomes": {"50 to 200 °C": "no growth of Cu, with solid Cu3N (which is unstable to its elements at 300 °C, and so stands for an impure film) favoured", "225 °C": "self-limited growth", "250 to 475 °C": "self-limited growth, with solid C favoured", "500 to 650 °C": "self-limited growth"}, "°C": [100, 150, 200, 250, 300, 350, 400], "Cu in a cycle": [0, 0, 0.067, 0.28, 0.68, 2.6, 4.3], "Cu from the precursor alone, with no sink for its carbon": [0, 0, 0, 0, 0.015, 0.024, 0.027], "Cu from the precursor alone, if its residues can form solids, and its carbon graphite, with no barrier": [0, 0, 0, 0, 0.016, 0.02, 0.65], "C left in broken ligands by its first dose": [0, 0, 0, 0.035, 0.71, 2.8, 5.6], "at_200_°C_where_the_cycles_give_no_growth": {"left_on_each_nm2": {"NH*": 3.4, "(Cp)*": 3.2, "N*": 1.3}, "most_limiting_step": "NH2* + NH* → NH3* + N*, in the dose and purge of N2H4. Its barrier on the bare face is 1.29 eV. Made ten times faster both ways, it raises the growth a few cycles later from 0.067 to 0.16, the most of 15 tried that pile up no residue. Over the last 20 of 200 more cycles the mean growth is 0.17 with that haste, and 0.067 without."}}, "optB88-vdW": {"outcomes": {"50 to 150 °C": "no growth of Cu, with solid Cu3N (which is unstable to its elements at 300 °C, and so stands for an impure film) favoured", "175 to 300 °C": "self-limited growth, with solid Cu3N (which is unstable to its elements at 300 °C, and so stands for an impure film) favoured", "325 to 650 °C": "self-limited growth"}, "°C": [100, 150, 200, 250, 300, 350, 400], "Cu in a cycle": [0, 0.059, 0.37, 1.0, 3.2, 3.6, 4.3], "Cu from the precursor alone, with no sink for its carbon": [0, 0, 0, 0, 0.0084, 0.028, 0.026], "Cu from the precursor alone, if its residues can form solids, and its carbon graphite, with no barrier": [0, 0, 0, 0, 0.0084, 0.024, 0.15], "C left in broken ligands by its first dose": [0, 0, 0, 0.014, 0.3, 2.2, 5.8], "at_150_°C_where_the_cycles_give_no_growth": {"left_on_each_nm2": {"N*": 3.3, "(Cp)*": 3.3, "NH*": 3.0}, "most_limiting_step": "NH* + N* → NHN*, in the dose and purge of N2H4. Its barrier on the bare face is 1.27 eV. Made ten times faster both ways, it raises the growth a few cycles later from 0.059 to 0.17, the most of 14 tried that pile up no residue. Over the last 20 of 200 more cycles the mean growth is 0.11 with that haste, and 0.06 without."}}, "RPBE": {"outcomes": {"50 to 650 °C": "no growth of Cu"}, "°C": [100, 150, 200, 250, 300, 350, 400], "Cu in a cycle": [0, 0, 0, 0, 0, 0, 0.0056], "Cu from the precursor alone, with no sink for its carbon": [0, 0, 0, 0, 0, 0, 0], "Cu from the precursor alone, if its residues can form solids, and its carbon graphite, with no barrier": [0, 0, 0, 0, 0, 0, 0], "C left in broken ligands by its first dose": [0, 0, 0, 0, 0, 0, 0], "at_400_°C_where_the_cycles_give_no_growth": {"left_on_each_nm2": {}, "most_limiting_step": "Cu(P(CH3)3)* → Cu* + P(CH3)3*, in the dose and purge of Cu(P(CH3)3)Cp. Its barrier on the bare face is 1.05 eV. Made ten times faster both ways, it raises the growth a few cycles later from 0.0056 to 0.011, the most of 20 tried that pile up no residue. Over the last 20 of 200 more cycles the mean growth is 0.012 with that haste, and 0.0056 without. It makes a bare adatom, which real growth may not need."}}, "rev-vdW-DF2, if every adsorbate crowds every other": {"50 to 200 °C": "no growth of Cu", "225 °C": "self-limited growth", "250 to 325 °C": "self-limited growth, with solid Cu3N (which is unstable to its elements at 300 °C, and so stands for an impure film) favoured", "350 to 650 °C": "self-limited growth"}}, "one_simulated_cycle": {"about": "Cycle 21 of rev-vdW-DF2's simulation at 325 °C, on each nm². Only the largest amounts are given.", "doses": [{"dose": "Cu(P(CH3)3)Cp", "gases_given_off_less_taken_up": {"Cu(P(CH3)3)Cp(g)": -3.3, "P(CH3)3(g)": 3.3, "CpH(g)": 0.41, "N2(g)": 0.16, "NHNH(g)": 0.012, "NH3(g)": 0.01}, "left_after_its_purge": {"N*": 3.2, "(Cp)*": 2.7, "Cu(cyclo[CCHCHCHCH])*": 0.18, "NH*": 0.17, "cyclo[CCHCHCHCH]*": 0.084}}, {"dose": "N2H4", "gases_given_off_less_taken_up": {"NH3(g)": 350, "N2H4(g)": -280, "N2(g)": 74, "NHNH(g)": 28, "CpH(g)": 2.9, "H2(g)": 0.032}, "left_after_its_purge": {"N*": 3.4, "NH*": 0.36}}]}, "simulated_window_up_to_400_°C": {"rev-vdW-DF2": "225 to 400 °C", "r²SCAN+rVV10": "225 °C", "optB88-vdW": "325 to 400 °C", "RPBE": "none", "agreement": "The functionals disagree on whether there is one.", "rev-vdW-DF2, if every adsorbate crowds every other": "225 and 350 to 400 °C", "what the precursor's own deposition leaves of each window if its carbon can also become graphite with no barrier": {"rev-vdW-DF2": "225 to 400 °C", "r²SCAN+rVV10": "225 °C", "optB88-vdW": "325 to 400 °C"}, "caveat": "Within rev-vdW-DF2's window, a long dose of the precursor by itself favours solid C. It might go on decomposing on that solid, which the model can't show, so a real window may end far lower.", "solids_within_a_cycle": "At 325 °C rev-vdW-DF2 favours solid C after Cu(P(CH3)3)Cp, by 1.16 eV an atom; and Cu3N (which is unstable to its elements at 300 °C, and so stands for an impure film) after N2H4, by 0.04 eV an atom. The model keeps such atoms on top, for another dose to remove, so a real film may be less pure, or that solid.", "self-limited growth, without the window's other conditions": {"rev-vdW-DF2": "200 to 400 °C", "r²SCAN+rVV10": "225 to 400 °C", "optB88-vdW": "175 to 400 °C", "RPBE": "none"}}}